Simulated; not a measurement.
{"material": "amorphous La₂Si₂O₇", "defect": "interstitial C", "method": "These results are calculated by density functional theory, in the hybrid HSE06 unless a key names another functional. The film is modelled by 6 periodic cells, with no surface, which were chosen from 8 for a low energy, a wide gap and few dangling bonds. First the learned potential PET-MAD-S 1.6 quenched them from the melt at about 70 K/ps, with springs to keep hot anions from pairing. r²SCAN then aged each by keeping whichever of over 100 local disturbances lowered it, and r²SCAN+rVV10 relaxed it to zero stress. Plain r²SCAN then relaxed its atoms once more. Each site is a random hollow of a cell. The film only relaxes about the defect, and isn't melted or annealed with it, so an impurity that was there during growth may be bonded otherwise. The search can move the defect by a bond or more, and to another place at each charge. Our plane-wave PAW DFT code relaxed each charge at fixed volume and spin, first in r²SCAN (500 eV) from distorted starts and from the neighbouring charges' structures, and then in HSE06 (450 eV) from the best of those, at Γ. Spin–orbit coupling and zero-point motion are left out. Charged cells have Kumagai and Oba's correction, and vertical levels that of Gake et al., both in our own code, with the film's dielectric constants from perturbation theory in r²SCAN, at Γ in one to three of its cells.", "known_error": "In our tests, mostly on vacancies, H and main-group guests in oxides and nitrides, a site's thermodynamic level in HSE06 moved by 0.05 eV in VASP at the same structures (root mean square), by 0.2 in a cell four times as large, and by 0.2 with 60% more starts, which moved a mean of six sites by 0.1. Most hardly moved, and a few by 1 eV or more. Those starts moved HSE06's vertical levels by 0.4 eV, and formation energies in both HSE06 and r²SCAN by 0.2, apart from two sites in Si₃N₄. Where we compared them, HSE06's gaps of such cells lay from about 1.5 eV under measured ones (SiO₂ and AlN) to about 1 over (Nb₂O₅), so whether a level near an edge is in a real film's gap isn't settled.", "check_against_measurements": "In HSE06, eleven vertical levels in amorphous oxides were 0.9 eV from measured absorption, photoemission and detrapping energies (root mean square), which misses our bar of 0.6, though an absorption also has the attraction that these leave out. The error in a change was 1.2 eV, against 2.1 for predicting none. HSE06's thermodynamic levels in two silicate glasses failed against redox potentials in melts: under 80% of pairs were in order, and changes were worse than predicting none. A melt compensates each charge and these cells don't, and the errors follow the defect's charge, by about 1 eV for each unit.", "definitions": "A level is the Fermi level at which two relaxed charges are equal in energy, whatever barrier lies between them. A vertical level keeps the atoms of its first charge, and has no attraction between electron and hole. Each method's edges are its own highest filled and lowest empty levels of the same cell with nothing added. They can be tail states, and they and the film's own traps can lie on the miscoordinated atoms that a fast quench leaves. U is the level at which a charge gains an electron less that at which it loses one. It is given only at sites where every carrier is on or beside the defect, and the spin on the C changes in both steps with no bond between anions made or broken, so its mean needn't be the difference of the mean levels. A carrier counts as spread if under about half of it lies in a sphere of 15 atoms' volume. So small a cell can't hold a shallow, hydrogen-like state. A state with no unpaired electron is spin-restricted. Each method has its own state of each charge, which is the lowest that it found, except that one with a spread carrier has to be 0.7 eV lower to count, and one with a carrier trapped elsewhere 0.5 eV. Charges that weren't tried can be lower, as the film itself can trap further carriers. A bond is any contact within 0.45 Å of the covalent radii's sum that no third atom bridges at over 80°. Formation energies have the Fermi level at the method's own valence edge, and exchange atoms with graphite. They leave out what the glass itself gained, where undoing the defect shows a gain. If the C held all the change, its formal valence would be the charge. An atom's spin or share is that in its Voronoi cell.", "charges_tried": ["+4", "+3", "+2", "+1", "0", "−1", "−2", "−3", "−4"], "site": "3 of 6", "place_angstrom": [10.03, 3.3, 3.72], "the_host_cells_atoms_by_number_of_bonds_in_r2scan": {"La": {"6": 5, "7": 5, "8": 8, "9": 2}, "O": {"2": 6, "3": 41, "4": 23}, "Si": {"4": 20}}, "structure_before_relaxing_made_from_the_r2scan_host": {"lattice_angstrom": [[11.81, 0.289, 0.08], [0.31, 12.136, 0.123], [0.08, 0.119, 11.095]], "positions_angstrom": {"La1": [2.9, 0.61, 9.01], "La2": [9.07, 11.28, 7.89], "La3": [2.31, 6.81, 6.13], "La4": [4.66, 9.2, 4.37], "La5": [11.25, 7.56, 8.66], "La6": [0.6, 5.82, 1.47], "La7": [6.81, 10.69, 10.8], "La8": [9.57, 10.45, 2.65], "La9": [7.9, 5.48, 3.85], "La10": [0.97, 10.53, 6.26], "La11": [8.56, 6.99, 11.6], "La12": [9.14, 1.71, 4.58], "La13": [5.06, 5.18, 8.79], "La14": [9.19, 1.2, 11.03], "La15": [0.87, 11.96, 1.95], "La16": [0.75, 3.51, 7.18], "La17": [2.43, 9.13, 9.3], "La18": [5.68, 0.38, 2.59], "La19": [8.43, 3.97, 7.58], "La20": [3.41, 3.12, 1.04], "O21": [3.61, 7.03, 4.22], "O22": [7.1, 0.71, 9.63], "O23": [8.94, 7.86, 9.38], "O24": [3.94, 8.6, 0.26], "O25": [1.64, 11.87, 4.22], "O26": [6.65, 7.6, 4.76], "O27": [5.0, 1.09, 6.69], "O28": [6.82, 0.6, 4.6], "O29": [8.92, 9.14, 4.76], "O30": [3.34, 6.92, 8.65], "O31": [2.51, 10.79, 0.04], "O32": [4.67, 9.29, 6.69], "O33": [6.91, 8.97, 8.21], "O34": [2.03, 9.01, 4.79], "O35": [6.86, 9.89, 3.4], "O36": [3.17, 5.23, 2.19], "O37": [11.98, 10.16, 3.12], "O38": [2.94, 4.69, 10.07], "O39": [4.77, 1.83, 10.42], "O40": [10.56, 5.8, 10.9], "O41": [9.24, 3.58, 9.91], "O42": [4.37, 11.6, 4.32], "O43": [10.91, 11.25, 0.69], "O44": [5.34, 5.19, 3.84], "O45": [10.7, 5.78, 3.21], "O46": [1.29, 7.5, 2.7], "O47": [10.44, 9.49, 6.88], "O48": [10.03, 0.85, 8.82], "O49": [5.5, 2.84, 2.14], "O50": [9.65, 4.89, 5.37], "O51": [5.05, 7.22, 2.17], "O52": [1.03, 3.55, 1.19], "O53": [6.73, 11.1, 6.85], "O54": [10.39, 2.67, 6.82], "O55": [5.1, 10.7, 8.98], "O56": [7.32, 4.92, 1.54], "O57": [7.09, 2.51, 0.25], "O58": [8.72, 7.52, 6.82], "O59": [2.34, 10.97, 8.01], "O60": [1.3, 5.56, 8.09], "O61": [6.45, 3.23, 8.85], "O62": [10.83, 12.27, 6.54], "O63": [1.3, 6.91, 10.31], "O64": [0.58, 4.98, 5.29], "O65": [9.18, 10.7, 10.1], "O66": [11.88, 3.7, 9.9], "O67": [11.14, 1.9, 0.81], "O68": [4.91, 10.83, 1.3], "O69": [2.7, 1.45, 5.34], "O70": [0.65, 1.19, 7.76], "O71": [4.4, 5.44, 6.44], "O72": [7.17, 6.17, 8.38], "O73": [11.66, 9.65, 9.78], "O74": [9.96, 8.83, 0.77], "O75": [7.87, 11.76, 1.43], "O76": [10.86, 7.32, 5.41], "O77": [6.65, 8.42, 11.42], "O78": [1.23, 8.38, 7.42], "O79": [2.95, 1.18, 2.58], "O80": [3.14, 2.72, 7.54], "O81": [4.57, 3.16, 5.2], "O82": [2.78, 9.71, 2.43], "O83": [7.78, 1.22, 6.79], "O84": [5.24, 6.3, 10.8], "O85": [10.06, 0.36, 3.17], "O86": [8.05, 2.83, 2.81], "O87": [6.83, 4.41, 5.77], "O88": [8.32, 7.65, 2.77], "O89": [1.84, 1.67, 10.84], "O90": [10.46, 5.19, 8.32], "Si91": [5.71, 10.0, 7.66], "Si92": [2.77, 0.45, 4.03], "Si93": [7.58, 8.55, 3.9], "Si94": [3.86, 2.16, 6.22], "Si95": [6.98, 3.34, 1.68], "Si96": [10.54, 10.11, 10.84], "Si97": [2.23, 5.96, 9.38], "Si98": [3.55, 10.04, 1.01], "Si99": [6.31, 2.08, 9.98], "Si100": [10.89, 1.29, 7.54], "Si101": [7.85, 7.6, 8.21], "Si102": [5.18, 7.51, 0.56], "Si103": [0.5, 2.51, 0.08], "Si104": [10.47, 4.58, 9.84], "Si105": [1.49, 8.96, 3.25], "Si106": [4.2, 6.11, 3.05], "Si107": [10.94, 5.74, 4.8], "Si108": [9.76, 8.39, 5.94], "Si109": [5.27, 4.61, 5.38], "Si110": [6.45, 0.54, 6.17], "C111": [10.03, 3.3, 3.72]}}, "gap_in_hse06_ev": 5.94, "gap_in_r2scan_ev": 4.68, "levels": [{"charges": "+4/+3", "above_valence_edge_in_hse06_ev": 3.14, "below_conduction_edge_in_hse06_ev": 2.8, "above_valence_edge_in_r2scan_ev": 2.08}, {"charges": "+3/+2", "above_valence_edge_in_hse06_ev": 0.75, "below_conduction_edge_in_hse06_ev": 5.19, "above_valence_edge_in_r2scan_ev": -0.05}, {"charges": "+2/+1", "above_valence_edge_in_hse06_ev": 3.99, "below_conduction_edge_in_hse06_ev": 1.95, "above_valence_edge_in_r2scan_ev": 3.03}, {"charges": "+1/0", "above_valence_edge_in_hse06_ev": 4.09, "below_conduction_edge_in_hse06_ev": 1.85, "above_valence_edge_in_r2scan_ev": 3.27}, {"charges": "0/−1", "above_valence_edge_in_hse06_ev": 3.92, "below_conduction_edge_in_hse06_ev": 2.02, "above_valence_edge_in_r2scan_ev": 3.14}, {"charges": "−1/−2", "above_valence_edge_in_hse06_ev": 4.2, "below_conduction_edge_in_hse06_ev": 1.74, "above_valence_edge_in_r2scan_ev": 3.39}, {"charges": "−2/−3", "above_valence_edge_in_hse06_ev": 4.87, "below_conduction_edge_in_hse06_ev": 1.06, "above_valence_edge_in_r2scan_ev": 3.91}, {"charges": "−3/−4", "above_valence_edge_in_hse06_ev": 4.22, "below_conduction_edge_in_hse06_ev": 1.72, "above_valence_edge_in_r2scan_ev": 3.46}, {"charges": "+4/+2", "above_valence_edge_in_hse06_ev": 1.94, "below_conduction_edge_in_hse06_ev": 3.99, "above_valence_edge_in_r2scan_ev": 1.02}, {"charges": "+1/−1", "above_valence_edge_in_hse06_ev": 4.01, "below_conduction_edge_in_hse06_ev": 1.93, "above_valence_edge_in_r2scan_ev": 3.21}, {"charges": "−2/−4", "above_valence_edge_in_hse06_ev": 4.55, "below_conduction_edge_in_hse06_ev": 1.39, "above_valence_edge_in_r2scan_ev": 3.69}], "vertical_levels": [{"from_charge": "+3", "to_charge": "+4", "above_valence_edge_in_hse06_ev": -0.7, "below_conduction_edge_in_hse06_ev": 6.64, "notes_on_hse06": ["Here it lies within the valence band."]}, {"from_charge": "+3", "to_charge": "+2", "above_valence_edge_in_hse06_ev": 4.55, "below_conduction_edge_in_hse06_ev": 1.39}, {"from_charge": "+2", "to_charge": "+1", "above_valence_edge_in_hse06_ev": 5.57, "below_conduction_edge_in_hse06_ev": 0.36}, {"from_charge": "+1", "to_charge": "+2", "above_valence_edge_in_hse06_ev": 2.15, "below_conduction_edge_in_hse06_ev": 3.79}, {"from_charge": "+1", "to_charge": "0", "above_valence_edge_in_hse06_ev": 5.53, "below_conduction_edge_in_hse06_ev": 0.41}, {"from_charge": "0", "to_charge": "+1", "above_valence_edge_in_hse06_ev": 2.55, "below_conduction_edge_in_hse06_ev": 3.39}, {"from_charge": "−1", "to_charge": "0", "above_valence_edge_in_hse06_ev": 2.14, "below_conduction_edge_in_hse06_ev": 3.8}, {"from_charge": "−1", "to_charge": "−2", "above_valence_edge_in_hse06_ev": 5.47, "below_conduction_edge_in_hse06_ev": 0.47}, {"from_charge": "−2", "to_charge": "−1", "above_valence_edge_in_hse06_ev": 2.87, "below_conduction_edge_in_hse06_ev": 3.07}, {"from_charge": "−3", "to_charge": "−2", "above_valence_edge_in_hse06_ev": 2.44, "below_conduction_edge_in_hse06_ev": 3.5}, {"from_charge": "−3", "to_charge": "−4", "above_valence_edge_in_hse06_ev": 5.37, "below_conduction_edge_in_hse06_ev": 0.57}, {"from_charge": "−4", "to_charge": "−3", "above_valence_edge_in_hse06_ev": 3.14, "below_conduction_edge_in_hse06_ev": 2.8}], "u_by_charge_in_hse06_ev": {"+3": -2.39, "+2": 3.24, "+1": 0.1, "0": -0.17, "−1": 0.27, "−2": 0.68, "−3": -0.65}, "states_in_hse06": [{"charge": "+4", "unpaired_electrons": 0, "lowest_of_the_charges_tried_at_fermi_levels": "below 1.94 eV", "formation_energy_in_r2scan_ev": -4.4, "correction_included_in_hse06_ev": 2.08, "bonds_of_the_added_C": "O at 1.22, O at 1.25, O at 1.42 Å", "other_minima": [{"uncorrected_energy_over_this_in_hse06_ev": 0.44, "unpaired_electrons": 0}], "unpaired_electrons_tried_in_either_method": [0], "starts": {"HSE06": 2, "r²SCAN": 16}, "largest_force_ev_per_angstrom": 0.022, "relaxed_positions_of_atoms_that_moved_over_0.15_angstrom": {"La1": [2.72, 1.06, 9.08], "La2": [9.29, 11.18, 7.71], "La3": [3.12, 7.05, 6.59], "La4": [4.94, 9.27, 4.13], "La5": [11.31, 7.81, 8.6], "La6": [0.57, 5.96, 0.98], "La7": [6.57, 10.84, 10.8], "La8": [9.43, 10.47, 2.42], "La10": [1.13, 10.59, 6.42], "La11": [8.34, 7.08, 11.29], "La13": [5.27, 5.19, 9.08], "La14": [9.09, 1.36, 10.94], "La15": [0.72, 11.99, 2.03], "La16": [0.76, 3.86, 6.97], "La17": [2.78, 9.41, 9.36], "La19": [8.38, 3.61, 7.74], "La20": [3.31, 3.27, 1.48], "O21": [3.7, 7.22, 4.36], "O22": [5.27, 0.86, 10.2], "O23": [8.88, 7.95, 9.06], "O25": [1.78, 11.51, 4.24], "O26": [6.82, 7.5, 4.56], "O28": [6.84, 0.42, 4.59], "O29": [9.0, 9.12, 4.62], "O30": [3.6, 6.96, 9.01], "O31": [2.4, 10.69, 0.34], "O32": [4.52, 9.19, 6.51], "O33": [6.77, 8.41, 7.61], "O34": [1.25, 8.56, 4.8], "O35": [7.06, 9.77, 3.2], "O36": [3.13, 5.32, 2.51], "O37": [11.96, 10.02, 2.62], "O38": [2.44, 5.22, 10.81], "O39": [4.57, 3.36, 10.53], "O40": [10.56, 6.21, 10.66], "O41": [9.22, 3.89, 10.03], "O43": [10.71, 11.42, 0.49], "O44": [5.39, 5.23, 3.99], "O45": [10.76, 4.99, 2.74], "O46": [0.92, 7.23, 2.94], "O47": [10.6, 9.32, 6.66], "O48": [9.75, 1.34, 8.65], "O50": [11.25, 2.94, 3.51], "O52": [0.58, 3.53, 1.69], "O53": [6.69, 10.89, 6.83], "O54": [10.37, 2.8, 6.5], "O55": [5.18, 10.09, 8.93], "O57": [6.94, 2.49, 0.25], "O58": [8.93, 7.25, 6.56], "O59": [2.36, 11.33, 8.21], "O60": [1.57, 5.65, 8.23], "O61": [6.47, 2.97, 8.85], "O62": [11.11, 12.35, 6.71], "O63": [1.27, 7.41, 10.2], "O64": [1.3, 5.82, 5.4], "O65": [8.82, 11.14, 9.95], "O66": [11.88, 4.07, 10.29], "O67": [11.0, 1.9, 0.79], "O68": [4.81, 10.67, 1.64], "O70": [0.51, 1.73, 7.96], "O71": [4.82, 5.34, 6.67], "O72": [7.44, 5.87, 8.29], "O73": [11.08, 10.08, 9.27], "O74": [9.67, 9.03, 0.41], "O75": [7.8, 11.9, 1.35], "O76": [10.85, 7.28, 4.91], "O77": [6.66, 8.7, 11.66], "O78": [1.54, 8.58, 7.58], "O79": [2.82, 1.12, 2.65], "O82": [2.78, 9.28, 2.61], "O83": [7.77, 0.98, 6.82], "O84": [5.75, 6.52, 10.86], "O85": [10.13, 0.16, 3.19], "O87": [7.09, 4.21, 5.63], "O88": [8.54, 7.51, 2.61], "O89": [1.8, 1.97, 11.11], "O90": [10.67, 5.14, 8.21], "Si91": [5.73, 9.66, 7.48], "Si93": [7.77, 8.43, 3.71], "Si96": [10.19, 10.4, 10.58], "Si97": [2.26, 6.24, 9.58], "Si98": [3.47, 9.91, 1.23], "Si99": [5.81, 2.37, 10.2], "Si100": [10.87, 1.58, 7.5], "Si101": [7.95, 7.35, 7.89], "Si102": [5.28, 7.63, 0.69], "Si103": [0.34, 2.59, 0.26], "Si104": [10.5, 4.81, 9.79], "Si105": [1.3, 8.87, 3.15], "Si106": [4.24, 6.18, 3.25], "Si107": [12.44, 7.27, 4.65], "Si108": [9.85, 8.28, 5.71], "Si109": [5.49, 4.49, 5.47], "Si110": [6.43, 0.34, 6.15], "C111": [11.37, 3.9, 2.76]}}, {"charge": "+3", "unpaired_electrons": 1, "carriers": "on or beside the defect", "formation_energy_in_r2scan_ev": -2.32, "correction_included_in_hse06_ev": 1.3, "bonds_of_the_added_C": "O at 1.23, O at 1.24 Å", "atoms_with_most_spin": [{"atom": "C111", "spin": 0.64}, {"atom": "O45", "spin": 0.15, "from_the_added_atom_angstrom": 1.2, "bonds": "C at 1.23, La at 2.67, La at 3.02 Å"}, {"atom": "O50", "spin": 0.15, "from_the_added_atom_angstrom": 1.2, "bonds": "C at 1.24, La at 2.59, La at 2.62 Å"}], "other_minima": [{"uncorrected_energy_over_this_in_hse06_ev": 1.28, "unpaired_electrons": 1, "carriers": "some trapped elsewhere in the film"}], "unpaired_electrons_tried_in_either_method": [1], "starts": {"HSE06": 2, "r²SCAN": 23}, "largest_force_ev_per_angstrom": 0.043, "relaxed_positions_of_atoms_that_moved_over_0.15_angstrom": {"La1": [2.58, 1.04, 8.97], "La3": [3.09, 7.03, 6.53], "La4": [4.85, 9.29, 4.19], "La5": [11.43, 7.72, 8.68], "La6": [0.97, 5.79, 1.09], "La9": [7.72, 5.7, 3.91], "La10": [1.01, 10.58, 6.42], "La11": [8.73, 6.99, 11.56], "La12": [9.06, 1.66, 4.43], "La13": [5.26, 5.16, 9.07], "La14": [9.02, 1.31, 11.1], "La16": [0.71, 3.86, 6.93], "La17": [2.73, 9.36, 9.35], "La18": [5.84, 0.36, 2.6], "La19": [8.38, 3.67, 7.74], "La20": [3.33, 3.02, 1.24], "O21": [3.59, 7.18, 4.26], "O22": [6.8, 0.69, 9.79], "O23": [8.99, 7.7, 9.26], "O24": [4.1, 8.49, 0.34], "O25": [1.82, 11.39, 4.23], "O26": [6.71, 7.75, 4.75], "O29": [8.91, 9.37, 4.88], "O30": [3.68, 6.98, 8.87], "O31": [2.48, 10.6, 0.3], "O32": [4.65, 9.14, 6.58], "O33": [7.01, 8.71, 7.89], "O34": [1.31, 8.62, 4.79], "O37": [12.04, 10.07, 2.61], "O38": [2.88, 4.96, 10.45], "O39": [4.51, 2.08, 10.38], "O40": [10.85, 6.09, 10.68], "O41": [9.19, 4.04, 9.99], "O43": [10.79, 11.41, 0.57], "O44": [5.31, 5.24, 4.02], "O45": [10.51, 5.59, 2.47], "O46": [0.9, 7.28, 2.95], "O48": [9.75, 1.34, 8.7], "O50": [9.78, 4.14, 4.02], "O51": [5.18, 7.17, 2.3], "O52": [0.96, 3.57, 1.34], "O54": [10.32, 2.8, 6.51], "O55": [5.15, 10.22, 8.98], "O56": [7.43, 4.78, 1.84], "O57": [6.88, 2.76, 0.07], "O58": [8.94, 7.35, 6.66], "O59": [2.33, 11.24, 8.12], "O60": [1.6, 5.66, 8.15], "O61": [6.32, 3.09, 8.7], "O62": [10.96, 12.34, 6.69], "O63": [1.49, 7.22, 10.26], "O64": [1.16, 5.87, 5.38], "O65": [9.08, 10.81, 9.97], "O66": [11.87, 3.78, 10.04], "O67": [10.96, 2.01, 0.94], "O68": [4.91, 10.66, 1.53], "O69": [2.63, 1.31, 5.28], "O70": [0.5, 1.63, 7.81], "O71": [4.72, 5.27, 6.66], "O72": [7.29, 5.97, 8.17], "O73": [11.57, 9.87, 9.61], "O74": [9.92, 8.93, 0.59], "O76": [10.81, 7.57, 4.94], "O77": [6.83, 8.44, 11.61], "O78": [1.54, 8.52, 7.52], "O79": [2.72, 1.06, 2.59], "O80": [2.99, 2.78, 7.36], "O82": [2.85, 9.24, 2.55], "O84": [5.65, 6.26, 10.98], "O85": [10.18, 0.22, 3.26], "O86": [7.97, 2.2, 2.35], "O87": [6.99, 4.18, 5.63], "O88": [8.5, 7.77, 2.86], "O89": [1.65, 1.65, 11.02], "O90": [10.7, 5.17, 8.17], "Si91": [5.77, 9.76, 7.57], "Si92": [2.77, 0.27, 4.01], "Si93": [7.71, 8.68, 3.94], "Si96": [10.47, 10.26, 10.7], "Si97": [2.42, 6.13, 9.47], "Si98": [3.59, 9.85, 1.16], "Si99": [6.08, 2.11, 9.96], "Si100": [10.8, 1.56, 7.48], "Si101": [7.99, 7.41, 8.03], "Si102": [5.39, 7.48, 0.7], "Si103": [0.35, 2.56, 0.23], "Si104": [10.59, 4.77, 9.76], "Si105": [1.37, 8.91, 3.13], "Si107": [12.38, 7.38, 4.66], "Si109": [5.39, 4.44, 5.47], "C111": [10.62, 4.66, 3.26]}}, {"charge": "+2", "unpaired_electrons": 0, "carriers": "on or beside the defect", "lowest_of_the_charges_tried_at_fermi_levels": "above 1.94 eV and below 3.99 eV", "formation_energy_in_r2scan_ev": -2.37, "correction_included_in_hse06_ev": 0.61, "bonds_of_the_added_C": "O at 1.26, O at 1.26, Si at 1.91 Å", "unpaired_electrons_tried_in_either_method": [0, 2], "starts": {"HSE06": 1, "r²SCAN": 37}, "largest_force_ev_per_angstrom": 0.039, "relaxed_positions_of_atoms_that_moved_over_0.15_angstrom": {"La1": [2.58, 1.01, 8.99], "La2": [9.04, 11.45, 7.9], "La3": [2.86, 7.07, 6.38], "La4": [4.69, 9.29, 4.25], "La5": [11.42, 7.79, 8.66], "La6": [1.03, 5.91, 1.06], "La7": [6.8, 10.55, 10.86], "La9": [7.69, 5.71, 3.83], "La11": [8.79, 6.83, 11.5], "La12": [9.03, 1.66, 4.45], "La13": [5.18, 5.14, 8.92], "La14": [9.03, 1.19, 11.23], "La16": [0.69, 3.82, 6.95], "La17": [2.8, 9.37, 9.24], "La19": [8.41, 3.81, 7.77], "O22": [6.85, 0.63, 9.73], "O23": [8.99, 7.69, 9.28], "O24": [4.14, 8.47, 0.26], "O29": [8.85, 9.37, 4.93], "O30": [3.63, 6.98, 8.71], "O31": [2.52, 10.6, 0.22], "O33": [7.07, 8.79, 7.89], "O37": [12.06, 10.02, 2.9], "O38": [2.83, 4.96, 10.33], "O39": [4.58, 2.04, 10.33], "O40": [11.03, 6.18, 10.6], "O41": [9.08, 4.46, 10.1], "O45": [10.48, 5.79, 2.26], "O46": [0.96, 7.26, 3.16], "O48": [9.71, 1.47, 8.76], "O50": [10.02, 4.78, 4.18], "O51": [5.23, 7.11, 2.22], "O52": [0.93, 3.67, 1.3], "O54": [10.3, 2.82, 6.51], "O55": [5.21, 10.27, 9.0], "O56": [7.39, 4.79, 1.74], "O57": [6.98, 2.64, 0.05], "O58": [8.98, 7.38, 6.69], "O59": [2.35, 11.27, 8.06], "O60": [1.49, 5.72, 8.1], "O61": [6.39, 3.1, 8.7], "O62": [10.88, 12.37, 6.75], "O63": [1.55, 7.3, 10.22], "O64": [1.04, 5.63, 5.34], "O66": [11.7, 3.7, 10.08], "O67": [10.99, 1.95, 1.04], "O68": [4.89, 10.63, 1.52], "O70": [0.49, 1.6, 7.83], "O71": [4.65, 5.36, 6.56], "O72": [7.24, 6.03, 8.14], "O73": [11.6, 9.86, 9.69], "O76": [10.99, 7.81, 5.12], "O77": [6.87, 8.3, 11.5], "O78": [1.46, 8.58, 7.51], "O80": [3.04, 2.82, 7.44], "O82": [2.82, 9.17, 2.43], "O84": [5.5, 6.18, 10.88], "O85": [10.06, 0.19, 3.29], "O86": [8.02, 2.28, 2.39], "O87": [7.01, 4.3, 5.65], "O88": [8.46, 7.82, 2.92], "O89": [1.64, 1.7, 11.03], "O90": [10.67, 5.12, 8.16], "Si91": [5.8, 9.8, 7.58], "Si93": [7.62, 8.69, 4.0], "Si97": [2.39, 6.17, 9.38], "Si98": [3.59, 9.8, 1.1], "Si99": [6.15, 2.06, 9.92], "Si100": [10.76, 1.59, 7.52], "Si101": [7.99, 7.44, 8.04], "Si102": [5.39, 7.4, 0.62], "Si103": [0.31, 2.57, 0.28], "Si104": [10.59, 4.85, 9.76], "Si107": [11.93, 6.71, 4.41], "Si108": [9.81, 8.55, 5.94], "Si109": [5.41, 4.5, 5.45], "C111": [10.71, 5.57, 3.48]}}, {"charge": "+1", "unpaired_electrons": 1, "carriers": "on or beside the defect", "lowest_of_the_charges_tried_at_fermi_levels": "above 3.99 eV and below 4.01 eV", "formation_energy_in_r2scan_ev": 0.66, "correction_included_in_hse06_ev": 0.2, "bonds_of_the_added_C": "O at 1.34, O at 1.34, Si at 1.85 Å", "atoms_with_most_spin": [{"atom": "C111", "spin": 0.48}, {"atom": "O50", "spin": 0.14, "from_the_added_atom_angstrom": 1.3, "bonds": "C at 1.34, La at 2.48, La at 2.79 Å"}, {"atom": "O45", "spin": 0.14, "from_the_added_atom_angstrom": 1.3, "bonds": "C at 1.34, La at 2.50, La at 2.58 Å"}], "unpaired_electrons_tried_in_either_method": [1], "starts": {"HSE06": 1, "r²SCAN": 33}, "largest_force_ev_per_angstrom": 0.046, "relaxed_positions_of_atoms_that_moved_over_0.15_angstrom": {"La1": [2.66, 0.94, 8.9], "La2": [9.03, 11.45, 7.88], "La3": [2.77, 7.0, 6.37], "La5": [11.37, 7.69, 8.67], "La6": [0.8, 5.79, 1.17], "La9": [7.91, 5.67, 3.83], "La11": [8.78, 6.93, 11.62], "La12": [9.16, 1.8, 4.35], "La13": [5.19, 5.19, 8.89], "La14": [9.04, 1.25, 11.17], "La16": [0.67, 3.77, 6.97], "La17": [2.66, 9.3, 9.3], "La19": [8.38, 3.7, 7.73], "O22": [6.94, 0.65, 9.69], "O23": [8.97, 7.69, 9.32], "O24": [4.1, 8.47, 0.22], "O29": [8.87, 9.36, 4.92], "O30": [3.55, 6.96, 8.72], "O31": [2.47, 10.57, 0.26], "O33": [7.03, 8.79, 7.94], "O37": [12.04, 10.0, 2.93], "O38": [2.95, 4.83, 10.25], "O39": [4.59, 1.87, 10.34], "O40": [10.87, 6.05, 10.62], "O41": [9.16, 4.01, 10.02], "O45": [10.33, 5.8, 2.24], "O46": [0.87, 7.2, 3.2], "O47": [10.43, 9.58, 7.02], "O48": [9.79, 1.31, 8.74], "O50": [10.05, 4.43, 4.06], "O54": [10.33, 2.78, 6.55], "O55": [5.16, 10.32, 8.98], "O56": [7.38, 4.79, 1.74], "O57": [6.92, 2.65, 0.05], "O58": [8.97, 7.4, 6.72], "O59": [2.32, 11.17, 8.05], "O60": [1.45, 5.65, 8.14], "O61": [6.31, 3.1, 8.7], "O63": [1.49, 7.12, 10.31], "O64": [0.94, 5.58, 5.39], "O68": [4.86, 10.58, 1.53], "O70": [0.54, 1.5, 7.77], "O71": [4.69, 5.41, 6.52], "O72": [7.28, 6.01, 8.16], "O76": [11.03, 7.83, 5.2], "O77": [6.83, 8.37, 11.52], "O78": [1.39, 8.5, 7.52], "O80": [3.04, 2.81, 7.39], "O82": [2.78, 9.09, 2.42], "O84": [5.53, 6.22, 10.86], "O86": [8.04, 2.28, 2.33], "O87": [7.06, 4.32, 5.64], "O88": [8.45, 7.87, 2.87], "O89": [1.71, 1.63, 10.92], "O90": [10.6, 5.11, 8.15], "Si91": [5.78, 9.82, 7.57], "Si93": [7.62, 8.69, 4.0], "Si97": [2.37, 6.07, 9.42], "Si98": [3.55, 9.77, 1.12], "Si99": [6.14, 2.04, 9.91], "Si100": [10.81, 1.51, 7.48], "Si101": [7.99, 7.45, 8.07], "Si102": [5.36, 7.43, 0.61], "Si104": [10.55, 4.72, 9.74], "Si105": [1.43, 8.79, 3.36], "Si107": [11.8, 6.61, 4.42], "Si108": [9.82, 8.56, 5.97], "Si109": [5.46, 4.56, 5.4], "C111": [10.67, 5.48, 3.5]}}, {"charge": "0", "unpaired_electrons": 0, "carriers": "on or beside the defect", "formation_energy_in_r2scan_ev": 3.93, "bonds_of_the_added_C": "O at 1.41, O at 1.41, Si at 1.80 Å", "other_minima": [{"uncorrected_energy_over_this_in_hse06_ev": 0.26, "unpaired_electrons": 0}, {"uncorrected_energy_over_this_in_hse06_ev": 0.32, "unpaired_electrons": 2}], "unpaired_electrons_tried_in_either_method": [0, 2], "starts": {"HSE06": 3, "r²SCAN": 35}, "largest_force_ev_per_angstrom": 0.048, "relaxed_positions_of_atoms_that_moved_over_0.15_angstrom": {"La1": [2.73, 0.9, 8.85], "La2": [9.02, 11.45, 7.86], "La3": [2.73, 6.97, 6.36], "La6": [0.58, 5.73, 1.28], "La9": [8.1, 5.68, 3.86], "La11": [8.72, 6.94, 11.65], "La12": [9.32, 1.95, 4.23], "La13": [5.2, 5.23, 8.88], "La14": [9.05, 1.27, 11.16], "La16": [0.65, 3.75, 6.97], "La17": [2.57, 9.25, 9.34], "La19": [8.34, 3.64, 7.7], "O23": [8.96, 7.71, 9.33], "O24": [4.07, 8.47, 0.22], "O27": [4.85, 1.05, 6.69], "O29": [8.86, 9.41, 4.96], "O30": [3.5, 6.96, 8.75], "O31": [2.44, 10.56, 0.27], "O33": [7.01, 8.79, 7.95], "O35": [6.84, 10.03, 3.52], "O37": [12.05, 10.01, 2.95], "O38": [3.04, 4.76, 10.18], "O39": [4.61, 1.79, 10.35], "O40": [10.76, 5.99, 10.61], "O41": [9.18, 3.85, 9.97], "O45": [10.19, 5.83, 2.22], "O46": [0.84, 7.21, 3.23], "O47": [10.42, 9.6, 7.06], "O48": [9.83, 1.24, 8.72], "O50": [10.11, 4.24, 3.94], "O54": [10.34, 2.76, 6.56], "O55": [5.15, 10.35, 8.99], "O56": [7.39, 4.79, 1.75], "O57": [6.89, 2.69, 0.04], "O58": [8.98, 7.42, 6.73], "O59": [2.31, 11.12, 8.06], "O60": [1.43, 5.6, 8.16], "O61": [6.26, 3.11, 8.7], "O63": [1.45, 7.0, 10.37], "O64": [0.85, 5.58, 5.43], "O68": [4.85, 10.58, 1.53], "O69": [2.72, 1.59, 5.13], "O70": [0.57, 1.45, 7.72], "O71": [4.72, 5.46, 6.51], "O72": [7.3, 6.01, 8.17], "O76": [11.05, 7.9, 5.21], "O77": [6.8, 8.42, 11.55], "O78": [1.36, 8.46, 7.52], "O79": [2.84, 1.1, 2.48], "O80": [3.03, 2.83, 7.36], "O81": [4.75, 3.19, 5.25], "O82": [2.77, 9.09, 2.44], "O83": [7.61, 1.27, 6.87], "O84": [5.58, 6.26, 10.86], "O86": [8.05, 2.27, 2.29], "O87": [7.11, 4.37, 5.66], "O88": [8.45, 7.95, 2.89], "O90": [10.54, 5.1, 8.13], "Si91": [5.76, 9.83, 7.59], "Si93": [7.61, 8.73, 4.03], "Si97": [2.35, 6.01, 9.46], "Si98": [3.54, 9.76, 1.13], "Si99": [6.14, 2.04, 9.91], "Si100": [10.83, 1.46, 7.45], "Si101": [7.98, 7.46, 8.08], "Si102": [5.35, 7.46, 0.62], "Si104": [10.52, 4.66, 9.7], "Si105": [1.42, 8.77, 3.37], "Si107": [11.71, 6.59, 4.42], "Si108": [9.82, 8.59, 5.98], "Si109": [5.51, 4.61, 5.4], "C111": [10.62, 5.48, 3.52]}}, {"charge": "−1", "unpaired_electrons": 1, "carriers": "on or beside the defect", "lowest_of_the_charges_tried_at_fermi_levels": "above 4.01 eV and below 4.20 eV", "formation_energy_in_r2scan_ev": 7.08, "correction_included_in_hse06_ev": 0.05, "bonds_of_the_added_C": "O at 1.38, Si at 1.85, La at 2.52, La at 2.65 Å", "atoms_with_most_spin": [{"atom": "C111", "spin": 0.63}, {"atom": "O50", "spin": 0.13, "from_the_added_atom_angstrom": 1.4, "bonds": "C at 1.38, La at 2.28, La at 2.48 Å"}], "other_minima": [{"uncorrected_energy_over_this_in_hse06_ev": 0.21, "unpaired_electrons": 1}], "unpaired_electrons_tried_in_either_method": [1, 3], "starts": {"HSE06": 2, "r²SCAN": 37}, "largest_force_ev_per_angstrom": 0.045, "relaxed_positions_of_atoms_that_moved_over_0.15_angstrom": {"La9": [7.72, 5.55, 4.01], "La12": [9.11, 1.59, 4.48], "La14": [9.1, 1.27, 11.14], "O37": [12.04, 10.08, 2.97], "O45": [10.97, 5.97, 3.19], "O46": [1.52, 7.54, 2.48], "O47": [10.48, 9.64, 6.84], "O50": [9.38, 3.85, 4.71], "O54": [10.43, 2.71, 6.98], "O56": [7.45, 4.74, 1.75], "O57": [6.95, 2.63, 0.08], "O58": [8.83, 7.66, 6.89], "O61": [6.33, 3.21, 8.72], "O64": [0.77, 5.18, 5.31], "O70": [0.67, 1.27, 7.89], "O72": [7.16, 6.18, 8.22], "O76": [10.97, 7.48, 5.43], "O81": [4.42, 3.14, 5.17], "O84": [5.41, 6.34, 10.79], "O85": [10.17, 0.22, 3.11], "O86": [8.02, 2.2, 2.38], "O87": [6.69, 4.37, 5.82], "Si95": [6.97, 3.19, 1.64], "Si107": [11.13, 5.92, 4.78], "C111": [9.7, 4.96, 5.45]}}, {"charge": "−2", "unpaired_electrons": 0, "carriers": "on or beside the defect", "lowest_of_the_charges_tried_at_fermi_levels": "above 4.20 eV and below 4.55 eV", "formation_energy_in_r2scan_ev": 10.46, "correction_included_in_hse06_ev": 0.34, "bonds_of_the_added_C": "O at 1.47, Si at 1.80, La at 2.51, La at 2.55, La at 2.94 Å", "other_minima": [{"uncorrected_energy_over_this_in_hse06_ev": 0.21, "unpaired_electrons": 0}], "unpaired_electrons_tried_in_either_method": [0, 2], "starts": {"HSE06": 2, "r²SCAN": 33}, "largest_force_ev_per_angstrom": 0.013, "relaxed_positions_of_atoms_that_moved_over_0.15_angstrom": {"La1": [2.78, 0.74, 8.94], "La9": [7.97, 5.51, 4.05], "La14": [9.1, 1.28, 11.18], "La16": [0.41, 3.71, 6.99], "O23": [8.9, 7.74, 9.47], "O45": [10.9, 5.99, 3.16], "O46": [1.5, 7.54, 2.46], "O48": [10.13, 0.75, 9.01], "O50": [9.4, 3.77, 4.81], "O54": [10.31, 2.62, 7.1], "O56": [7.5, 4.74, 1.75], "O57": [6.94, 2.62, 0.09], "O58": [8.81, 7.64, 6.91], "O61": [6.33, 3.21, 8.72], "O62": [10.95, 12.31, 6.69], "O64": [0.84, 5.31, 5.19], "O70": [0.68, 1.38, 7.87], "O76": [10.94, 7.52, 5.41], "O85": [10.17, 0.2, 3.15], "O86": [8.02, 2.19, 2.39], "Si100": [10.95, 1.29, 7.74], "Si107": [11.1, 5.94, 4.76], "C111": [9.86, 4.93, 5.59]}}, {"charge": "−3", "unpaired_electrons": 1, "carriers": "on or beside the defect", "formation_energy_in_r2scan_ev": 14.37, "correction_included_in_hse06_ev": 0.73, "bonds_of_the_added_C": "Si at 1.80, La at 2.53, La at 2.81, La at 2.85, La at 2.86 Å", "atoms_with_most_spin": [{"atom": "C111", "spin": 0.78}], "unpaired_electrons_tried_in_either_method": [1], "starts": {"HSE06": 1, "r²SCAN": 30}, "largest_force_ev_per_angstrom": 0.045, "relaxed_positions_of_atoms_that_moved_over_0.15_angstrom": {"La5": [11.17, 7.46, 8.57], "La12": [9.37, 1.94, 4.7], "La15": [0.59, 12.48, 2.72], "La16": [0.59, 3.16, 6.02], "La17": [2.26, 9.03, 9.39], "O25": [1.97, 11.69, 4.52], "O26": [6.52, 7.69, 4.79], "O27": [5.21, 1.04, 6.59], "O28": [7.0, 0.55, 4.52], "O30": [3.19, 6.8, 8.57], "O31": [2.63, 10.81, -0.16], "O32": [4.71, 9.43, 6.59], "O37": [11.94, 10.37, 3.37], "O39": [4.88, 1.75, 10.56], "O40": [10.43, 5.7, 11.1], "O41": [9.28, 3.43, 9.96], "O42": [4.61, 11.68, 4.34], "O45": [10.67, 6.0, 3.09], "O46": [1.16, 7.8, 2.31], "O48": [10.31, 0.7, 9.04], "O50": [11.65, 2.15, 4.4], "O53": [6.91, 11.05, 6.79], "O54": [10.38, 2.61, 7.13], "O55": [5.24, 10.8, 8.88], "O57": [7.18, 2.45, 0.37], "O59": [2.26, 10.86, 8.09], "O60": [1.21, 5.34, 7.85], "O61": [6.47, 3.27, 9.0], "O62": [11.0, 12.25, 6.73], "O63": [1.12, 6.67, 10.14], "O64": [0.82, 5.3, 4.87], "O66": [11.89, 3.82, 10.02], "O69": [2.87, 1.5, 5.45], "O70": [0.82, 1.3, 7.73], "O73": [11.61, 9.5, 9.87], "O79": [2.93, 1.25, 2.75], "O80": [3.5, 2.68, 7.68], "O82": [2.74, 9.88, 2.39], "O85": [9.84, 0.42, 3.06], "O86": [8.05, 3.02, 2.92], "O90": [10.22, 5.29, 8.52], "Si92": [2.96, 0.46, 4.17], "Si94": [4.08, 2.17, 6.31], "Si97": [2.07, 5.74, 9.19], "Si100": [11.06, 1.27, 7.74], "Si105": [1.43, 9.11, 3.17], "Si107": [11.04, 5.88, 4.67], "Si110": [6.63, 0.48, 6.07], "C111": [9.91, 4.62, 5.31]}}, {"charge": "−4", "unpaired_electrons": 0, "carriers": "on or beside the defect", "lowest_of_the_charges_tried_at_fermi_levels": "above 4.55 eV", "formation_energy_in_r2scan_ev": 17.84, "correction_included_in_hse06_ev": 1.43, "bonds_of_the_added_C": "Si at 1.77, La at 2.46, La at 2.66, La at 2.73, La at 2.75 Å", "unpaired_electrons_tried_in_either_method": [0], "starts": {"HSE06": 1, "r²SCAN": 32}, "largest_force_ev_per_angstrom": 0.026, "relaxed_positions_of_atoms_that_moved_over_0.15_angstrom": {"La2": [9.21, 11.37, 7.96], "La5": [11.15, 7.46, 8.51], "La9": [8.1, 5.31, 3.88], "La10": [0.99, 10.38, 6.26], "La12": [9.41, 1.96, 4.69], "La14": [9.32, 1.15, 11.15], "La15": [0.62, 12.49, 2.75], "La16": [0.49, 3.24, 6.09], "La17": [2.23, 9.01, 9.39], "O22": [7.27, 0.75, 9.62], "O25": [2.02, 11.66, 4.52], "O26": [6.48, 7.76, 4.83], "O27": [5.28, 1.07, 6.54], "O28": [7.03, 0.52, 4.47], "O30": [3.16, 6.78, 8.56], "O31": [2.62, 10.8, -0.17], "O32": [4.7, 9.46, 6.61], "O34": [2.0, 8.87, 4.66], "O37": [11.96, 10.37, 3.37], "O39": [4.91, 1.72, 10.53], "O40": [10.4, 5.62, 11.25], "O41": [9.32, 3.38, 10.01], "O42": [4.65, 11.67, 4.33], "O45": [10.66, 6.1, 3.11], "O46": [1.17, 7.83, 2.25], "O48": [10.37, 0.65, 9.09], "O50": [11.67, 2.1, 4.44], "O52": [1.12, 3.52, 1.31], "O53": [6.92, 11.04, 6.76], "O54": [10.38, 2.57, 7.21], "O55": [5.24, 10.87, 8.86], "O57": [7.18, 2.41, 0.35], "O59": [2.24, 10.83, 8.09], "O60": [1.21, 5.29, 7.82], "O61": [6.49, 3.28, 8.99], "O62": [11.06, 12.24, 6.78], "O63": [1.07, 6.62, 10.11], "O64": [0.8, 5.28, 4.84], "O66": [11.92, 3.84, 10.07], "O69": [2.91, 1.46, 5.48], "O70": [0.86, 1.32, 7.8], "O73": [11.58, 9.45, 9.88], "O74": [9.84, 8.8, 0.87], "O79": [2.97, 1.24, 2.77], "O80": [3.58, 2.67, 7.7], "O82": [2.75, 9.89, 2.38], "O83": [7.96, 1.15, 6.72], "O84": [5.11, 6.36, 10.72], "O85": [9.85, 0.44, 3.01], "O86": [8.06, 2.99, 2.88], "O88": [8.14, 7.52, 2.8], "O89": [1.97, 1.8, 10.82], "O90": [10.23, 5.33, 8.65], "Si92": [3.0, 0.44, 4.18], "Si94": [4.11, 2.17, 6.3], "Si97": [2.05, 5.7, 9.17], "Si100": [11.11, 1.25, 7.8], "Si104": [10.43, 4.52, 10.05], "Si105": [1.43, 9.11, 3.15], "Si110": [6.67, 0.46, 6.02], "C111": [9.91, 4.58, 5.38]}}]}